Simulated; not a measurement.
{"formula": "TiNi3", "space_group": "P6_3/mmc", "property": "the elastic constants, and the bulk, shear and Young's moduli", "method": {"name": "small strains, starting from the crystal as relaxed in vdW-DF3-opt2", "program": "VASP 6.6.1", "run_in": "vdW-DF3-opt2", "as_run": ["VASP strained the relaxed crystal, in vdW-DF3-opt2."], "in_general": "The cell is strained slightly along each independent direction, its atoms are relaxed, and the elastic constants are read from the stresses, in the ground state's own method and magnetic order. The moduli are Hill's means for a dense polycrystal at 0 K. They say how a perfect crystal gives at first, and nothing of when it yields or breaks. Our DFT code, VASP or ABINIT gives the forces and stresses, and our own scripts fit the constants to them. Outside our DFT code they also relax the atoms, and they correct VASP's stress for its cutoff."}, "notes": ["VASP strained the relaxed crystal, in vdW-DF3-opt2."], "structure": {"cell": {"a": 5.066, "c": 8.264}, "sites": [["Ti", "2a", 0, 0, 0], ["Ti", "2c", "1/3", "2/3", 0.25], ["Ni", "6g", 0.5, 0, 0], ["Ni", "6h", 0.8283, 0.6566, 0.25]], "relaxed_in": "vdW-DF3-opt2", "starting_structure": "a measured one from the Crystallography Open Database"}, "values": {"bulk_modulus_in_GPa": 204, "shear_modulus_in_GPa": 103, "Young's_modulus_in_GPa": 264}, "notes_on_the_results": {"notes": ["Elastic constants in GPa (atoms relaxed under strains of about 2%, x along a and y in the plane of a and b): C₁₁ = 353, C₁₂ = 140, C₁₃ = 119, C₃₃ = 379, C₄₄ = 88.2.", "A polycrystal, by Hill's mean: bulk modulus 204 GPa, shear modulus 103 GPa, Young's modulus 264 GPa, Poisson's ratio 0.28."]}, "run_times": {"this_calculation": ["The learned potential PET-OMat, finite-difference Hessian to precondition DFT's relaxation, 4 runs (16 atoms): 10 s each on 4 vCPUs (Intel Xeon), summing to 40 s.", "VASP, vdW-DF3-opt2 relaxation in a fixed cell for the elastic constants, 4 runs (16 atoms, 1,008 k-points): from 16 min (2 steps) to 88 min (6 steps) on 32 vCPUs, summing to 3.1 h.", "Together these used 99 vCPU-hours."]}}